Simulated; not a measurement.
{"molecule": "AuCl(PF3)", "what": "The cross section and rate for the ionisation of chloro(trifluorophosphine)gold by electrons, with its polarisability, in the gas", "formula": "AuClF3P", "ligands": {"PF3": "trifluorophosphine"}, "about": "Each species is calculated as one molecule in vacuum, in its lowest form found. Molecules are chosen to fill series, and some have never been made.", "series": ["The ions of MCl(PF3), in the gas", "The ions of AuClL (L neutral), in the gas"], "method": {"structure": "The lowest form found of the neutral, a singlet, from starts that the learned potential OrbMol-v2 proposed. It was relaxed in ωB97X-D3(BJ), in PySCF.", "cross_section": "The binary-encounter-Bethe (BEB) model of Kim and Rudd (Phys. Rev. A 50, 3954), a formula with no fitted constant, on the binding and kinetic energies of Hartree–Fock orbitals from PySCF 2.15.1. Those are in def2-TZVP. The level with the largest share (95%) of the orbital that ωB97X-D3(BJ)'s ion lacks is moved to ωB97M-V's vertical ionisation energy, as is any that lies above that, and the others keep Hartree–Fock's energies, which are often too deep. The rates depend strongly on those levels, so they're rougher than the peak. It's the total over all the ions that a collision gives, but leaves out excitation followed by autoionisation. Orbitals of like energies are listed together. Atoms beyond Ne have that basis uncontracted, and SBKJC core potentials, after Huo and Kim (Chem. Phys. Lett. 319, 576). Ionisation from those cores is left out.", "on_G₀W₀'s_levels": "The same sum, on ωB97X-D3(BJ)'s orbitals in that basis, with their binding energies from PySCF's G₀W₀ (density-fitted, by analytic continuation), and with no level moved. Each estimates a band of the photoelectron spectrum, without spin–orbit coupling, though beyond about 20 eV a real band often breaks up into satellites. Levels that DFT puts deeper than 40 eV only keep DFT's energies, and are marked so. A level's make-up is Löwdin's, in the free atoms' orbitals.", "dipole_and_polarisability": "ωB97M-V without its VV10 term, in PySCF, with all electrons in x2c-TZVPPall and diffuse functions. The polarisability is the electronic part alone, from the dipole in small static fields."}, "checks_against_measurements": ["On 1 measured peak cross section of a transition metal's compound, BEB on Hartree–Fock's levels is off by 0.30 Å² (2.0%), but that is too few to judge. BEB on G₀W₀'s levels is off by 9.7%.", "The rates, and the cross sections away from the peak, aren't checked.", "On 23 measured first photoelectron bands of transition metals' compounds (mostly closed shells), G₀W₀ is off by a mean of 0.25 eV (2.6%) and at most 0.7 eV, which passes the limit of 5% that was set beforehand. Their deeper levels aren't checked.", "On 16 measured polarisabilities (of hydrides, halides, three metallocenes and OsO4), ωB97M-V is off by a mean of 0.31 Å³ (3.6%), which passes the limit of 6% that was set beforehand, as do its trends. It had no case like this one, so this counts as unchecked."], "vertical_ionisation_energy_eV": {"ωB97M-V": 10.35, "PBE0-D3(BJ)": 10.29, "r²SCAN-D4": 10.28, "B2GP-PLYP-D3(BJ)": 10.37, "CCSD(T)": 10.4}, "Hartree–Fock_orbitals_[binding_eV,kinetic_eV,electrons]": [[11.0, 28.0, 4, "moved to the ionisation energy"], [11.5, 35.9, 2], [13.1, 40.2, 2], [14.4, 69.9, 4], [15.3, 61.7, 4], [18.1, 55.2, 2], [19.7, 91.1, 2], [20.2, 88.4, 4], [21.4, 82.0, 4], [22.8, 65.8, 2], [23.3, 75.6, 4], [26.8, 62.4, 2], [28.0, 16.3, 2], [46.3, 104.5, 4], [47.8, 92.4, 2], [77.2, 68.0, 6], [129.9, 52.3, 2], [718.4, 1013.4, 6]], "BEB_cross_section_Å²": {"12 eV": 0.479, "15 eV": 1.67, "20 eV": 3.98, "30 eV": 7.87, "50 eV": 11.7, "70 eV": 12.9, "100 eV": 13.1, "200 eV": 11.1, "500 eV": 6.98, "1000 eV": 4.35}, "its_peak": {"eV": 90, "Å²": 13.1}, "BEB_rate_coefficient_for_Maxwellian_electrons_m³_per_s": {"kT = 2 eV": {"value": 2.6e-16, "with_the_methods'_highest_and_lowest_ionisation_energies": [2.6e-16, 2.7e-16]}, "kT = 3 eV": {"value": 2.2e-15, "with_the_methods'_highest_and_lowest_ionisation_energies": [2.2e-15, 2.3e-15]}, "kT = 5 eV": {"value": 1.5e-14, "with_the_methods'_highest_and_lowest_ionisation_energies": [1.5e-14, 1.5e-14]}, "kT = 10 eV": {"value": 8e-14, "with_the_methods'_highest_and_lowest_ionisation_energies": [8e-14, 8.1e-14]}}, "on_G₀W₀'s_levels": {"G₀W₀_levels_[binding_eV,kinetic_eV,electrons,make-up]": [[10.4, 29.3, 4, "88% Cl 3p"], [11.1, 37.0, 2, "35% Cl 3p, 31% Au 6s"], [12.3, 42.1, 2, "40% Cl 3p"], [12.5, 68.9, 4, "100% Au 5d"], [13.5, 60.6, 4, "84% Au 5d"], [16.3, 61.5, 2, "38% F 2p, 34% Au 5d"], [17.2, 93.3, 2, "100% F 2p"], [17.7, 88.5, 4, "96% F 2p"], [18.8, 82.2, 4, "98% F 2p"], [20.2, 59.3, 2, "65% F 2p, 22% P 3p"], [20.9, 76.3, 4, "82% F 2p"], [24.0, 16.6, 2, "87% Cl 3s"], [24.0, 61.9, 2, "54% F 2p, 24% P 3s"], [39.8, 105.2, 4, "87% F 2s"], [40.2, 89.8, 2, "74% F 2s", "DFT's"], [68.9, 68.7, 6, "100% Au 5p", "DFT's"], [117.6, 53.8, 2, "99% Au 5s", "DFT's"], [676.4, 1012.8, 6, "100% F 1s", "DFT's"]], "BEB_cross_section_Å²": {"12 eV": 0.491, "15 eV": 2.09, "20 eV": 4.87, "30 eV": 9.47, "50 eV": 13.6, "70 eV": 14.9, "100 eV": 15.0, "200 eV": 12.7, "500 eV": 7.87, "1000 eV": 4.89}, "its_peak": {"eV": 86, "Å²": 15.1}, "BEB_rate_coefficient_for_Maxwellian_electrons_m³_per_s": {"kT = 2 eV": 3.1e-16, "kT = 3 eV": 2.7e-15, "kT = 5 eV": 1.8e-14, "kT = 10 eV": 9.6e-14}, "agreement": "Its first level, at 10.41 eV, is within 1% of ωB97M-V's vertical ionisation energy without its spin–orbit shift. Its peak is 15% above that on Hartree–Fock's levels, and its rate at kT = 3 eV is 19% above theirs."}, "in_ωB97M-V": {"dipole_moment_D": 4.52, "mean_polarisability_Å³": 10.5}, "atoms_in_ωB97X-D3(BJ)_Å": "Au 0.000 0.000 0.000; Cl -2.081 -0.112 0.849; F 3.143 -0.607 -0.045; P 2.011 0.106 -0.820; F 2.245 -0.475 -2.233; F 2.646 1.505 -0.996", "run_times": ["ωB97X-D3(BJ) relaxations of a neutral species, with its vibrations, and its single points in four functionals and with spin–orbit coupling, and its ions at that structure, its Hartree–Fock orbitals and its dipole in small fields, in PySCF (6 atoms): 670 s on 8 vCPUs (AMD EPYC).", "ωB97X-D3(BJ) single points of a neutral and its cation, with the neutral's Hartree–Fock orbitals and G0W0 levels, in PySCF (6 atoms): 108 s on 4 vCPUs (Intel Xeon)."]}